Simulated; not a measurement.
{"formula": "BaAuGa2Sn", "space_group": "Imm2", "property": "orbital make-up of the electronic states", "method": {"name": "r²SCAN, with Löwdin's projections of the states", "program": "our DFT code", "known_error": "In our tests on 61 crystals, our DFT code and VASP agreed within 0.05 eV on a centre and 1 point on a share nine times in ten, but another choice of orbitals often changes a share by 10 to 60% of itself, and typically moves a centre by 0.1 eV, or by 0.3 for an early metal's d and 0.7 for a metal's p."}, "notes": ["Our DFT code projects the states on free atoms' orbitals, made orthogonal by Löwdin's method, and our own script averages over energy, so counts and shares are approximate.", "A shell's centre is the mean energy of the middle 80% of its filled states, over all its element's atoms, and its marks are the means around their 10% and 90% points. Its count includes its share of the bonds, so a formally empty shell has one too.", "Energies are from the Fermi level, and states are counted down to −12 eV, or −17 for Ba 5p, Ga 4s, Ga 4p, Sn 5s and Sn 5p. A shell may have gaps between its marks, so its centre is a mean and needn't be a level. Weight in a distant band can pull a mark far out, and the centre too.", "Densities of states are of both spins, and are converged to about 5%, except beside narrow peaks and in dips. Those at the Fermi level are averaged over about 0.1 eV, so beside a steep edge they take in its tail.", "The rest of the states lies in shells that aren't named, such as most elements' outer s, or in no orbital, as between the atoms. Most metals' empty p shells aren't projected on, so their neighbours' counts and shares take in part of that weight.", "The empty d shell of Ba is projected on for the shares, and not for the counts.", "The d shell of Ba is wide enough to take in part of the neighbours' states, so its weight at the Fermi level can be too high.", "These states are calculated without spin–orbit coupling, which would split Au 5d, Ba 5p and Sn 5p."], "structure": {"cell": {"a": 4.594, "b": 4.767, "c": 11.188}, "sites": [["Ba", "2a", 0, 0, 0], ["Au", "2a", 0, 0, 0.373], ["Ga", "2a", 0, 0, 0.604], ["Ga", "2b", 0, 0.5, 0.7462], ["Sn", "2b", 0, 0.5, 0.2471]], "relaxed_in": "r²SCAN", "starting_structure": "a calculated one from the Alexandria database"}, "values": {"filled_shells": {"Ba 5p": {"electrons_per_atom": 5.9, "centre_eV": -13.63, "lower_mark_eV": -13.8, "upper_mark_eV": -12.7}, "Au 5d": {"electrons_per_atom": 9.6, "centre_eV": -5.0, "lower_mark_eV": -6.1, "upper_mark_eV": -3.8}, "Ga 4s": {"electrons_per_atom": 1.4, "centre_eV": -5.86, "lower_mark_eV": -9.1, "upper_mark_eV": -1.7}, "Ga 4p": {"electrons_per_atom": 2.3, "centre_eV": -3.0, "lower_mark_eV": -8.5, "upper_mark_eV": -0.5}, "Sn 5s": {"electrons_per_atom": 1.4, "centre_eV": -7.28, "lower_mark_eV": -9.6, "upper_mark_eV": -2.4}, "Sn 5p": {"electrons_per_atom": 2.9, "centre_eV": -3.03, "lower_mark_eV": -7.4, "upper_mark_eV": -0.6}}, "states_at_the_fermi_level_per_eV_per_atom": 0.35, "mean_states_per_eV_per_atom_in_ranges_from_the_fermi_level": {"−1.5 to 0 eV": 0.45, "−0.3 to 0 eV": 0.38, "0 to 0.3 eV": 0.32, "0 to 1.5 eV": 0.27}, "shares_at_the_fermi_level_percent": {"Ga 4p": 40, "Ba 5d": 20, "Sn 5p": 18, "Ga 4s": 7, "Au 5d": 5, "Sn 5s": 3, "the rest": 7}, "states_at_the_fermi_level_per_eV_per_atom_of_its_element": {"Ba 5d": 0.34, "Au 5d": 0.085, "Ga 4s": 0.062, "Ga 4p": 0.34, "Sn 5s": 0.058, "Sn 5p": 0.31}}, "ground_state": {"method": "r²SCAN", "program": "our DFT code", "energy_above_hull_meV_per_atom": 11, "magnetic_order": "none"}, "notes_on_the_results": {"notes": ["Within 1.5 eV of the Fermi level the density of states, per eV and atom and averaged over about 0.1 eV, is highest (0.52) at −1.00 eV. Within 1.5 eV of the Fermi level it is lowest (0.17) at +1.35 eV.", "The remaining notes are on the crystal's structure and ground state.", "The crystal lies 11 meV per atom above another structure of this formula, one built by analogy with a form of BaAuIn₂Sn, in space group I4mm."]}, "run_times": {"this_property": ["Our DFT code, r²SCAN single point with density of states, 2 runs (5 atoms, 8×8×8 k-mesh, 16×16×16 k-mesh for the density of states): 29 to 40 s each on 16 vCPUs (AMD EPYC).", "Of these, the runs added for the analysis of the shells (methods run: r²SCAN) used 11 vCPU-minutes.", "Of these, the runs added for the analysis of the Fermi level (methods run: r²SCAN) used 7.7 vCPU-minutes.", "A calculation may also rest on runs that weren't added for it."]}}